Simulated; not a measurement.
{"formula": "Li2Mn(SO4)2", "space_group": "P2_1/c", "property": "altermagnetism and spin splitting", "method": {"name": "r²SCAN+U (U = 1.7 eV on Mn)", "program": "dft", "known_error": "Its classing of a given order agreed with a second analysis for all 137 antiferromagnets in our tests, and r²SCAN overstated the largest splitting by 40% in the one metal that we set against photoemission (Yang et al., arXiv:2405.12575)."}, "notes": ["These values belong to the calculated collinear order, which may well not be the real one, and another order would have others.", "A mean splitting is over a k-mesh with points where symmetry allows no splitting, which in our tests made it typically 5% too low, and can hide most of a small one.", "The remaining notes are on the crystal's structure and ground state.", "In our tests on oxides of divalent Mn or Ni, the gap in r²SCAN with a U was mostly too narrow, by up to 1.8 eV.", "r²SCAN+U can choose the wrong magnetic order, or give one to a crystal that really has none."], "caution": "Some of these results are doubtful; see the notes after them.", "values": {"is_altermagnet": true, "largest_spin_moment_within_a_sphere_μB": 4.26, "wave_type": "d", "mean_splitting_in_the_top_1_eV_of_filled_states_eV": 0.009, "mean_splitting_in_the_bottom_1_eV_of_empty_states_eV": 0.01, "largest_splitting_in_those_filled_states_eV": 0.041, "is_clearly_below_other_sorts_of_order": false, "best_other_order_less_best_altermagnet_meV_per_magnetic_atom": 0.4}, "measured": ["Measured: ordered moment 4.59 μB (for Mn, 1.85 K, neutron powder diffraction)."], "structure": {"cell": {"a": 4.991, "b": 8.321, "c": 8.852, "beta": 121.07}, "sites": [["Li", "4e", 0.0181, 0.1305, 0.6047], ["Mn", "2a", 0, 0, 0], ["S", "4e", 0.3315, 0.6976, 0.2984], ["O", "4e", 0.1768, 0.5857, 0.1494], ["O", "4e", 0.1914, 0.6392, 0.7456], ["O", "4e", 0.2886, 0.6467, 0.4449], ["O", "4e", 0.3295, 0.2037, 0.1372]], "relaxed_in": "r²SCAN+U (U = 1.7 eV on Mn)", "starting_structure": "a calculated one from the Materials Project"}, "ground_state": {"method": "r²SCAN+U", "program": "dft", "energy_above_hull_meV_per_atom": 0, "magnetic_order": "antiferromagnetic"}, "notes_on_the_results": {"notes": ["In the calculated order, spins are parallel out to 4.99 Å, and opposed in all of the Mn–Mn pairs at 6.07 Å and in all at 6.25 Å. The real crystal's pattern can be another.", "It is an altermagnet, of d-wave type. No translation or inversion takes one spin's atoms to the other's, but a twofold screw rotation does. So the two spins' bands are split, with a sign that changes across two surfaces through Γ. Of the orders that were searched, the best that isn't an altermagnet lies within 0.5 meV per Mn of it, which is too close to rank. That compares the best order of each sort on the structure and k-points of the search's rougher runs, and so leaves out what each gains by relaxing. An order that alternates from cell to cell is no altermagnet. For each of the 7 distinct ways to double the cell, the one that is most like this order was also run, with no atom moved from this order's own relaxed structure. The lowest of those, which alternates across the (100) planes, lies within 0.5 meV per Mn of it, which is too close to rank. The energy that is given for the best other order counts the lowest of the doubled cells too.", "The splittings leave out spin–orbit coupling, and are between each band and the same band of the other spin at its k-point. The largest splitting found in the top 1 eV of the filled states is 0.041 eV, between −0.22 and −0.18 eV from the valence top, at a point near k = (0.29, 0.25, 0.05). Bands are paired in order of energy, which understates a splitting where they cross. Here k is in the reciprocal axes of the conventional cell."]}, "run_times": {"this_property": ["r²SCAN+U single point, 8 runs (spin-polarised): from 19 s (26 atoms, 64 k-points) to 37 s (52 atoms, 32 k-points) on 16 vCPUs (AMD EPYC), summing to 3.8 min."]}}